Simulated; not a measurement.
{"formula": "Cu2HgSiTeS3", "space_group": "Cm", "property": "point defect", "of": {"defect": "S vacancy", "site": ["S", "2a", 0.8876, 0, 0.7272]}, "method": {"name": "HSE06 supercell at one k-point, with the atoms held where r²SCAN left them after a search in PBEsol, and corrected for its size", "program": "VASP 6.6.1, with our DFT code for the band gap and the permittivities, and pydefect 0.10.1 for the correction", "known_error": "Seven anion vacancies' levels were 0.5 eV from measured ones on average."}, "notes": ["VASP then ran HSE06 on three of the defect's structures and on the perfect cell, with the atoms held. Those are the states that were stable in r²SCAN or might become so, and the hybrid hasn't tested any other charge. The valence-band top is the perfect cell's highest level, moved by r²SCAN's step from its k-point to the true top, and the gap of 1.2 eV is HSE06's by our DFT code. These values leave out spin–orbit coupling, which hardly changes the ground state's gap.", "Only the nearest neighbours are listed, so longer bonds may be left out.", "The remaining notes are on the crystal's structure and ground state.", "r²SCAN puts Cu's and Ag's filled d levels too high, so such a compound's gap is typically 0.6 to 1.1 eV too narrow, and can close."], "structure": {"cell": {"a": 8.026, "b": 7.975, "c": 6.559, "beta": 125.86}, "sites": [["Cu", "4b", 0, 0.2242, 0], ["Hg", "2a", 0.4974, 0, 0.4831], ["Si", "2a", 0.9566, 0, 0.454], ["Te", "2a", 0.341, 0, 0.7563], ["S", "2a", 0.8876, 0, 0.7272], ["S", "4b", 0.348, 0.2834, 0.2122]], "relaxed_in": "r²SCAN", "starting_structure": "a calculated one from the Open Quantum Materials Database"}, "values": {"host_band_gap_eV": 1.21, "stable_charges": [0], "transition_levels": []}, "ground_state": {"method": "r²SCAN", "program": "our DFT code", "energy_above_hull_meV_per_atom": 91, "magnetic_order": "none"}, "notes_on_the_results": {"notes": ["Charges from +2 to −2 were calculated, in a supercell of 48 atoms whose images lie 10.3 Å apart. There, at one mean-value k-point, away from Γ, VASP relaxed 15 defect structures with PBEsol, and then, with r²SCAN, the best at each charge that the defect held. A relaxation stops, often at its first step in the second functional, once it is predicted to gain under 4 meV more in the first or 8 meV in the second, and that gain is counted. One that runs out of steps may have up to 50 meV left. The size correction (after Kumagai and Oba) uses a static permittivity of 12 to 21 by axis. Of two sites it is on the one that is lowest at a charge of +2, by 0.36 eV in PBEsol. Its other charges were started only there, and on another site its levels may differ.", "The defect is neutral at every Fermi level, with no level found in the gap. No positive state was found to be stable in the gap. No negative state was found to be stable in the gap (though the crossing (0/−1) lies only 0.14 eV inside the conduction band).", "Counting from the valence-band top, the study from r²SCAN's energies, in the same gap, has no level in the gap.", "At a charge of 0, one Hg atom nearby moves 1.0 Å towards the site, and then has 1 Si at 2.59 Å, 1 Te at 3.05 Å and 2 S at 3.06 to 3.13 Å."]}, "run_times": {"this_property": ["Our DFT code, r²SCAN single point (8 atoms, 60 k-points): 6 s on 4 vCPUs (AMD EPYC 9R45).", "Our DFT code, HSE06 single point with band energies (8 atoms, 80 k-points, bands at 2 k-points): 82 s on 16 vCPUs (Intel Xeon).", "Our DFT code, r²SCAN single point with band energies (8 atoms, 5×5×5 k-mesh, bands at 4 k-points): 12 s on 4 vCPUs (Intel Xeon).", "Our DFT code, r²SCAN DFPT Γ-point phonons, permittivity and Born charges with their ground state (8 atoms, 245 k-points, further k-points of its own for the field's response): 90 s on 16 vCPUs (AMD EPYC).", "pydefect, finite-size charge corrections, 15 runs: 2 to 3 s each on 4 vCPUs, summing to 36 s.", "Its runs, timed or not, include those on the perfect crystal, and the semilocal search for the defect's structures."]}}